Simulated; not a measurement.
{"formula": "Pu2Te4O11Cl2", "space_group": "P-1", "property": "relaxed structure and formation energy", "method": {"name": "r²SCAN", "program": "dft", "known_error": "On compounds of Pa to Cm in our tests, with or without rVV10, it missed over 50 measured formation enthalpies by 0.07 to 0.08 eV per atom and 147 volumes by 2.2% on average."}, "notes": ["The values with spin–orbit coupling rest on a further run, with no atom moved and the spins started along c. All the others leave it out. With Pa to Cm we haven't tested the coupling's effect on the formation energy against measurement, and it can differ much between functionals and between programs.", "The hull is built from a list of measured and predicted phases of these elements, in the same method. Most of those were relaxed by a learned potential and then loosely by DFT, which in a few left the potential's cell as it was.", "In our tests the cohesive energies of Th to Cm missed by up to 1 eV per atom.", "The density takes Pu's mass number as 244.", "A label such as Pu1 counts that element's sites, in the structure's order.", "Our list of phases has no other structure of this formula, so none was compared.", "A partly filled 5f shell has several states in r²SCAN, and a calculation can end in one that is up to 0.1 eV per atom above the lowest, with another gap and another ranking of the magnetic orders.", "The moments on plutonium are the spins alone, without the orbital moment, which opposes the spin and is usually as large or larger. The real moments on plutonium, and their order, may be quite different, or they may vanish.", "Plutonium has no stable isotope, so this crystal is radioactive.", "r²SCAN can choose the wrong magnetic order, or give one to a crystal that really has none."], "caution": "Some of these results are doubtful; see the notes after them.", "structure": {"cell": {"a": 8.091, "b": 9.66, "c": 10.562, "alpha": 110.47, "beta": 108.2, "gamma": 97.16}, "sites": [["Pu", "2i", 0.122, 0.3764, 0.3804], ["Pu", "2i", 0.3781, 0.1149, 0.1191], ["Te", "2i", -0.003, 0.2689, 0.9954], ["Te", "2i", 0.2027, 0.0359, 0.74], ["Te", "2i", 0.2553, 0.5048, 0.7889], ["Te", "2i", 0.4729, 0.749, 0.4436], ["Cl", "2i", 0.0955, 0.8632, 0.3712], ["Cl", "2i", 0.3543, 0.5933, 0.105], ["O", "2i", 0.057, 0.8432, 0.6762], ["O", "2i", 0.0767, 0.6098, 0.8365], ["O", "2i", 0.1085, 0.497, 0.6044], ["O", "2i", 0.1657, 0.2555, 0.1638], ["O", "2i", 0.1822, 0.9041, 0.0622], ["O", "2i", 0.1574, 0.1337, 0.9128], ["O", "2i", 0.3132, 0.5727, 0.4122], ["O", "2i", 0.3305, 0.3343, 0.5604], ["O", "2i", 0.4023, 0.01, 0.8813], ["O", "2i", 0.4325, 0.6748, 0.836], ["O", "2i", 0.4559, 0.1644, 0.3514]], "relaxed_in": "r²SCAN", "before_relaxation": {"source": "a measured one from the Crystallography Open Database", "space_group": "P-1", "cell": {"a": 8.051, "b": 9.488, "c": 10.433, "alpha": 109.29, "beta": 108.17, "gamma": 98.37}, "sites": [["Pu", "2i", 0.1217, 0.3787, 0.38], ["Pu", "2i", 0.3764, 0.1164, 0.1192], ["Te", "2i", 0.0012, 0.2744, 0.9918], ["Te", "2i", 0.2118, 0.0371, 0.7366], ["Te", "2i", 0.2537, 0.4983, 0.7914], ["Te", "2i", 0.4771, 0.7638, 0.454], ["Cl", "2i", 0.1047, 0.8688, 0.3748], ["Cl", "2i", 0.3655, 0.6043, 0.1116], ["O", "2i", 0.0608, 0.8441, 0.6798], ["O", "2i", 0.0714, 0.6057, 0.8409], ["O", "2i", 0.1057, 0.491, 0.6073], ["O", "2i", 0.1721, 0.2623, 0.164], ["O", "2i", 0.1722, 0.9045, 0.063], ["O", "2i", 0.1729, 0.1464, 0.9115], ["O", "2i", 0.31, 0.586, 0.4165], ["O", "2i", 0.3267, 0.3265, 0.5516], ["O", "2i", 0.404, 0.0113, 0.8832], ["O", "2i", 0.43, 0.6713, 0.8327], ["O", "2i", 0.4721, 0.1491, 0.3486]]}}, "values": {"formation_energy_eV_per_atom": -1.828, "energy_above_hull_meV_per_atom": 0, "cohesive_energy_eV_per_atom": 4.43, "band_gap_eV": 1.34, "gap_is_direct": true, "least_direct_gap_eV": 1.34, "density_g_per_cm3": 5.84, "volume_Å3_per_atom": 18.65, "magnetic_order": "ferromagnetic", "kind_of_order_is_decided_in_this_method": false, "net_moment_μB_per_formula_unit": 8.0, "formation_energy_with_spin_orbit_eV_per_atom": -1.833, "band_gap_with_spin_orbit_eV": 1.3, "dimensions_of_bonding": 3, "is_polar": false, "nearest_neighbours_Å": {"Te–O": 1.84, "Pu–O": 2.15, "Te–Cl": 2.79}, "neighbours": {"Pu1 and Pu2": "7 O at 2.15 to 2.44 Å", "Te1": "4 O at 1.84 to 2.12 Å", "Te2 and Te3": "3 O at 1.84 to 1.96 Å and 1 Cl at 2.79 to 2.95 Å [distorted TeO₃ trigonal pyramid]", "Te4": "3 O (1 at 1.86, 1 at 1.88 and 1 at 1.89 Å) and 1 Cl at 3.12 Å [TeO₃ trigonal pyramid]", "Cl1": "1 Te at 2.79 Å", "Cl2": "2 Te at 2.95 and 3.12 Å (169° apart)", "O1, O5, O7, O8, O10 and O11": "1 Te at 1.84 to 1.89 Å and 1 Pu at 2.15 to 2.31 Å", "O2 and O6": "2 Te at 1.91 to 2.12 Å (143 to 144° apart) and 1 Pu at 2.41 to 2.43 Å", "O3, O4 and O9": "1 Te at 1.91 to 1.94 Å and 2 Pu at 2.27 to 2.44 Å"}, "shortest_distances_of_other_pairs_Å": {"Pu–Pu": 3.93}, "lowest_mixture_of_other_formulas": [{"formula": "Te6O11Cl2", "space_group": "Cmcm", "share_of_atoms": 0.636, "formation_energy_eV_per_atom": -1.038, "structure_is_from": "the Materials Project"}, {"formula": "PuO2", "space_group": "Fm-3m", "share_of_atoms": 0.316, "formation_energy_eV_per_atom": -3.581, "structure_is_from": "the Materials Project"}, {"formula": "TeCl4", "space_group": "C2/c", "share_of_atoms": 0.048, "formation_energy_eV_per_atom": -0.737, "structure_is_from": "the Materials Project"}], "energy_above_that_mixture_meV_per_atom": -1}, "measured": ["Measured at 100 K: a = 8.051 Å, b = 9.488 Å, c = 10.433 Å, α = 109.29°, β = 108.17° and γ = 98.37° (Lin et al., Inorganic Chemistry, 2012; COD 4330955). The relaxed volume is 3.2% larger. In the measured cell, the relaxed fractional coordinates put every atom within 0.21 Å of its measured place.", "Measured: volume 18.07 Å³/atom (100 K, diffraction)."], "notes_on_the_results": {"notes": ["DFT reaches this structure both by itself and after a learned potential has taken the relaxation's first steps. No distortion of lower symmetry was looked for, except any that an order of spins or orbitals brings, so the crystal may be unstable against one.", "A run with spin–orbit coupling can settle in several states, so it was started both afresh and from the saved density of a run without the coupling. The start from the density gives the values with the coupling, since it ended 25 meV per Pu atom below the fresh start, which had a gap of 1.39 eV. These starts can't rule out a still lower state. Each run that read the density was on the DFT code, and its time includes a repeat of the run that saved it.", "Another state ties with parallel spins, which are shown by convention.", "The lowest orders that were compared lie within 1 meV per magnetic atom of each other, so in this method the crystal would order only below about 10 K, if at all, unless other pairs of spins couple more strongly.", "Through its 7 O, each Pu shares edges with 1 Pu and 2 Te, and corners with 1 Pu and 4 Te. Through its 0 to 1 Cl and 3 to 4 O, each Te shares edges with 0 to 2 Pu, and corners with 1 to 3 Pu and 1 to 2 Te (Te–O/Cl–Te 143 to 169°).", "The formation energy is relative to distorted δ-Pu (not its usual form, antiferromagnetic in r²SCAN, unlike the real metal), trigonal Te, Cl₂ molecules and O₂ molecules.", "The relaxed crystal is itself among the listed phases, one from the Materials Project, and the Materials Project or the COD lists a sample in its space group.", "The magnetic order is undecided, since the lowest states are too close to rank with confidence.", "The gap depends on the order: in r²SCAN and on the same k-points, another state, with opposed spins and no net moment, has a gap that is 0.12 eV wider.", "The band gap is direct, at Γ. Both edges of the gap belong to the majority spin. r²SCAN puts the filled 5f levels of plutonium too high and the empty ones too low, so the real gap may be much wider than r²SCAN's, as it was by 1.5 to 2 eV in our tests of three dioxides."]}, "run_times": {"relaxation_and_ground_state": ["The learned potential PET-OMat, first guess at the structure, which DFT may not use (38 atoms): 13 s on 4 vCPUs (Intel Xeon).", "r²SCAN single point, 42 runs (spin-polarised): from 53 s (38 atoms, 18 k-points, light settings) to 4.8 min (76 atoms, 9 k-points, light settings) on 16 vCPUs (AMD EPYC), summing to 1.7 h.", "r²SCAN relaxation, 7 runs (spin-polarised): from 6.8 min (38 atoms, 12 k-points, 8 steps) to 64 min (76 atoms, 48 k-points, 2 steps) on 16 vCPUs (AMD EPYC), summing to 3.1 h.", "r²SCAN single point with band energies, 3 runs (38 atoms, spin-polarised): from 1.9 min (12 k-points, bands at 14 k-points) to 11 min (96 k-points, bands at 68 k-points) on 16 vCPUs (AMD EPYC), summing to 23 min.", "r²SCAN+SOC single point with band energies, 2 runs (38 atoms, 12 k-points, bands at 14 k-points): 18 to 21 min each on 16 vCPUs.", "Together these used 93 vCPU-hours."]}}